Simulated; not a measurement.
{"formula": "Ta2RuPtSn2", "space_group": "I-42d", "property": "point defect", "of": {"defect": "Ru vacancy"}, "method": {"name": "HSE06 supercell at one k-point, with the atoms held where r²SCAN left them after a search in PBEsol, and corrected for its size", "program": "VASP 6.6.1, with our DFT code for the band gap and the permittivities, and pydefect 0.10.1 for the correction"}, "notes": ["Charges from +2 to −2 were calculated, in a supercell of 60 atoms whose images lie 11.6 Å apart. There, at one mean-value k-point, away from Γ, VASP relaxed eleven defect structures with PBEsol, and then, with r²SCAN, the best at each charge that the defect held. A relaxation stops, often at its first step in the second functional, once it is predicted to gain under 4 meV more in the first or 8 meV in the second, and that gain is counted. One that runs out of steps may have up to 50 meV left. The size correction (after Kumagai and Oba) uses a static permittivity of 27 to 28 by axis.", "This method has missed carriers that trap themselves on low-spin Co in its oxides, so it may miss one on Pt and Ru here, and a level near a band edge may in truth be deeper.", "Each charge's spin was chosen at a k-point that splits degenerate levels, and in PBEsol unless another came close there, so a higher one may be the true one.", "The remaining notes are on the crystal's structure and ground state.", "In an intermetallic compound, boride, carbide or silicide of a transition metal, the gap in r²SCAN can be too wide as well as too narrow."], "caution": "Some of these results are doubtful; see the notes after them.", "structure": {"cell": {"a": 6.205, "c": 12.374}, "sites": [["Ta", "8d", 0.2424, 0.25, 0.125], ["Ru", "4a", 0, 0, 0], ["Pt", "4b", 0, 0, 0.5], ["Sn", "8d", 0.7547, 0.25, 0.125]], "relaxed_in": "r²SCAN", "starting_structure": "a calculated one from the Open Quantum Materials Database"}, "values": {"host_band_gap_eV": 1.44, "stable_charges": [2, 1, 0], "transition_levels": [{"charges": "+2/+1", "above_valence_band_eV": null, "below_conduction_band_eV": null}, {"charges": "+1/0", "above_valence_band_eV": null, "below_conduction_band_eV": null}]}, "ground_state": {"method": "r²SCAN", "program": "our DFT code", "energy_above_hull_meV_per_atom": 0, "magnetic_order": "none"}, "notes_on_the_results": {"notes": ["VASP then ran HSE06 on three of the defect's structures and on the perfect cell, with the atoms held. Those are the states that were stable in r²SCAN or might become so, and the hybrid hasn't tested any other charge. The valence-band top is the perfect cell's highest level, moved by r²SCAN's step from its k-point to the true top, and the gap of 1.4 eV is HSE06's by our DFT code. These values leave out spin–orbit coupling, which narrows the ground state's gap by 0.05 eV.", "A carrier is widely spread in the hybrid. In so small a cell its exchange with itself and the size correction then make its level too deep, so that isn't settled.", "As the Fermi level rises through the gap, the defect's charge goes from +2 to +1, then 0. (+2/+1) isn't settled, and came out 0.99 eV above the valence-band top and 0.46 eV below the conduction-band bottom. (+1/0) isn't settled, and came out 1.09 eV above the valence-band top and 0.35 eV below the conduction-band bottom. No negative state was found to be stable in the gap.", "Counting from the valence-band top, the study from r²SCAN's energies, in the same gap, has (+2/+1) at 1.14 eV; (+1/0) at 1.25 eV.", "At a charge of 0, with two unpaired electrons and 56% of the atoms' spin on four Ta, its 4 nearest Ta (at first 2.66 Å away) move about 0.05 Å inwards, and its 4 nearest Sn (at first 2.67 Å away) move about 0.15 Å inwards. At a charge of +1, with one unpaired electron and 62% of the atoms' spin on four Ta, its 4 nearest Ta (at first 2.66 Å away) move about 0.05 Å inwards, and its 4 nearest Sn (at first 2.67 Å away) move about 0.15 Å inwards. At a charge of +2, its 4 nearest Ta (at first 2.66 Å away) move by under 0.05 Å on average, and its 4 nearest Sn (at first 2.67 Å away) move about 0.15 Å inwards.", "At a charge of +1 and 0 a carrier has a wide orbital, which in so small a cell gains up to 0.11 eV too much by exchange with itself, so it may be bound that much less.", "In r²SCAN another spin lay about as low at a charge of 0. The hybrid wasn't run with that spin, so such a charge may be more stable than it seems here."], "on_the_method": {"known_error": "This sort of defect wasn't checked systematically, but donors' levels deeper than 0.1 eV were 0.3 eV from measured ones on average, and anion vacancies' 0.5 eV."}}, "run_times": {"this_property": ["Our DFT code, r²SCAN single point (12 atoms, 36 k-points): 12 s on 4 vCPUs (Intel Xeon).", "Our DFT code, HSE06 single point with band energies (12 atoms, 75 k-points, bands at 4 k-points): 81 s on 16 vCPUs (AMD EPYC).", "Our DFT code, r²SCAN single point with band energies (12 atoms, 75 k-points, bands at 4 k-points): 10 s on 4 vCPUs (Intel Xeon).", "Our DFT code, r²SCAN DFPT Γ-point phonons, permittivity and Born charges with their ground state (12 atoms, 5×5×5 k-mesh, further k-points of its own for the field's response): 80 s on 16 vCPUs (AMD EPYC).", "pydefect, finite-size charge corrections, 14 runs: 2 to 3 s each on 4 vCPUs (AMD EPYC), summing to 31 s.", "Its runs, timed or not, include those on the perfect crystal, and the semilocal search for the defect's structures."]}}